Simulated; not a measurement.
{"formula": "CsPdF3", "space_group": "Pm-3m", "property": "lattice thermal conductivity", "of": {"temperature_K": 600}, "method": {"name": "the phonons' Boltzmann equation with three-phonon, four-phonon and isotope scattering but none by spins, and wave-like tunnelling between branches, on forces from r²SCAN", "program": "The DFT code, phono3py 4.13 and FourPhonon 1.3, with our own scripts for the force constants", "known_error": "In our tests near 300 K, some in PBEsol, crystals that were too anharmonic for this method or had imaginary modes came out at 0.3 to 4 times the measured value."}, "notes": ["The crystal is taken as perfectly ordered, and any mixing of its elements on one kind of site, as in a solid solution, would usually lower the conductivity, and greatly if their masses differ widely.", "The forces are those of the antiferromagnetic state that was calculated, at 0 K. Heat that the spins carry is left out, and so is their scattering of phonons. That scattering would lower the lattice's part, above all where the spins are disordered. In our test at 300 K, MnF₂, MnO and MnTe, and NiO and Fe₂O₃ with a U, came out at 0.7 to 1.4 times their measured conductivities, but Cr₂O₃ at 3.4 times.", "Wavevectors q are in the reciprocal axes of the conventional cell.", "The remaining notes are on the crystal's structure and ground state.", "r²SCAN can choose the wrong magnetic order, or give one to a crystal that really has none."], "caution": "Some of these results are doubtful; see the notes after them.", "values": {"conductivity_W_per_m_K": null}, "structure": {"cell": {"a": 4.37}, "sites": [["Cs", "1a", 0, 0, 0], ["Pd", "1b", 0.5, 0.5, 0.5], ["F", "3c", 0, 0.5, 0.5]], "relaxed_in": "r²SCAN", "starting_structure": "a calculated one from the Open Quantum Materials Database"}, "ground_state": {"method": "r²SCAN", "program": "dft", "energy_above_hull_meV_per_atom": 0, "magnetic_order": "antiferromagnetic"}, "notes_on_the_results": {"notes": ["The conductivity isn't settled, since in displacements as large as thermal motion's at 600 K the cubic forces are 40.4% of the harmonic ones, and we trust force constants of the lattice at rest only up to 30%. Its phonons' widths are on average 7.8% of their frequencies. The fitted force constants give no imaginary phonon.", "The solution itself came to 1.54 W/(m K), as a mean over directions. That and the figures below may be far off, and count as no values. In our tests, crystals that were too anharmonic mostly came out at 0.4 to 0.9 times their measured conductivities, but CuI at 4 times. The force constants were fitted to the forces in 46 randomly displaced supercells, with Born charges found by perturbation theory with PBEsol+U, on the crystal as relaxed in that, with a U of 3.5 eV on Pd.", "The heat capacity is 2.43 MJ/(m³ K). In displacements as large as classical thermal motion's, the cubic forces are 40% of the harmonic ones. The strongest bonds set that figure, which says little of a loosely held atom. Over all the modes, most of which carry little heat, the phonons' widths are on average 7.8% of their frequencies, and would be 5.1% without four-phonon scattering. Four-phonon collisions make 18% of the scattering of those that carry the heat.", "Half of the heat is carried by phonons below 78 cm⁻¹, and nine tenths below 169, in a spectrum that reaches 426 and whose widest gap runs from 267 to 313. Half is carried by free paths of over 3.5 nm, in modes that hold 3.6% of the heat capacity. Half is carried by phonons that are faster than 2.2 km/s, and half by those that live longer than 1.7 ps. These medians follow whichever modes still carry the heat, so more scattering can raise them.", "By frequency, in steps of 25 cm⁻¹ from zero, the shares of the heat are 10, 22, 17, 9, 20, 8, 5, 3, 1 and 2%, with 4% above 250. By branch, counted from the lowest at each wavevector, the first 6 carry 18, 14, 19, 18, 12 and 5%, and the other 9 together 13%.", "These are the 8 modes with the largest shares of the heat on this mesh of 2,197 wavevectors, each with its number of equivalent wavevectors, its frequency, speed and lifetime, and their joint share: branch 3 at q = (1/13, 1/13, 0), ×12, 36 cm⁻¹, 4.2 km/s, 8.0 ps, 4.5%; branch 3 at q = (1/13, 0, 0), ×6, 28 cm⁻¹, 4.5 km/s, 8.6 ps, 3.4%; branch 2 at q = (1/13, 0, 0), ×6, 12 cm⁻¹, 2.1 km/s, 30 ps, 2.5%; branch 1 at q = (1/13, 0, 0), ×6, 12 cm⁻¹, 2.1 km/s, 30 ps, 2.5%; branch 1 at q = (1/13, 1/13, 0), ×12, 18 cm⁻¹, 2.1 km/s, 16 ps, 2.3%; branch 3 at q = (2/13, 1/13, 0), ×24, 56 cm⁻¹, 3.5 km/s, 3.4 ps, 2.2%; branch 3 at q = (1/13, 1/13, 1/13), ×8, 43 cm⁻¹, 4.0 km/s, 6.0 ps, 1.8%; branch 3 at q = (2/13, 1/13, 1/13), ×24, 59 cm⁻¹, 3.4 km/s, 3.2 ps, 1.8%. The modes nearest Γ also stand for the longer waves that the mesh misses, so their shares, and those of the lowest frequencies, depend on the mesh. The four-phonon rates are sampled at random, so the lifetime and share of a mode that is scattered mostly that way can be far off.", "It would be 25% higher without four-phonon scattering, the same with one isotope of each element, and the same by relaxation times, which treat every collision as resisting the flow. Tunnelling between modes gives 15% of it, or 0.23 W/(m K), which is left out of the shares of the heat above. Our own correction for the longest sound waves, which phono3py's mesh samples poorly, gives 7% of the conductivity. In grains of 100 nm, whose walls scatter every phonon, it is 1.41 W/(m K), or 92% as much. That includes 0.23 W/(m K) of tunnelling, which was calculated again with the walls' scattering added to the modes' widths. Of the heat in those grains, tunnelling aside, half is carried below 96 cm⁻¹ and nine tenths below 178, and the lowest three branches carry 47%. Tunnelling isn't calculated again for the mean values without four-phonon scattering and with one isotope of each element, but is held at 0.23 W/(m K).", "By the fitted force constants, the lowest optical mode at Γ is 94 cm⁻¹, with 53% of its kinetic energy on Cs and 38% on Pd; and the lowest mode of the waves that double the cell, at X, is 65 cm⁻¹, moving the atoms mostly across the wavevector, with 95% of its kinetic energy on Cs. A mode can be low because its atoms are heavy, so these shares needn't show which atom is held most loosely.", "At 600 K its phonons are strongly damped. Heat then also shifts their frequencies, which is left out, and can change the value by a third or more.", "A separate calculation of its harmonic spectrum, by frozen waves, found no imaginary mode at its own wavevectors.", "The remaining notes are on the crystal's structure and ground state.", "Without a U, the gap in r²SCAN of a compound with moments on an open d shell can be several times too narrow."]}, "run_times": {"this_property": ["Drawing of randomly displaced supercells: 1 s on 4 vCPUs (AMD EPYC).", "r²SCAN single point, 50 runs (spin-polarised): from 9 s (30 atoms, 12 k-points) to 47 s (50 atoms, 2×2×2 k-mesh) on 16 vCPUs, summing to 20 min.", "PBEsol+U single point, 2 runs (10 atoms, spin-polarised): 9 s (4×4×4 k-mesh) and 13 s (6×6×6 k-mesh) on 4 vCPUs (Intel Xeon).", "PBEsol+U relaxation (10 atoms, 4×4×4 k-mesh, spin-polarised, 5 steps): 12 s on 4 vCPUs (Intel Xeon).", "PBEsol+U single point with band energies, 5 runs (10 atoms, 6×6×6 k-mesh, spin-polarised): from 13 s (bands at 30 k-points) to 21 s (bands at 31 k-points) on 4 vCPUs (Intel Xeon), summing to 84 s.", "PBEsol+U DFPT permittivity and Born charges with their ground state (10 atoms, 5×5×5 k-mesh, further k-points of its own for the field's response, spin-polarised): 28 s on 16 vCPUs (Intel Xeon).", "phono3py and FourPhonon, phonon Boltzmann transport with three-phonon scattering and randomly sampled four-phonon processes, after a fit of force constants to given forces (5 atoms, 2,197 three-phonon q-points): 60 s on 16 vCPUs (AMD EPYC).", "Together these used 6.0 vCPU-hours."]}}